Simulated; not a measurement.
{"step": "Al–O + H₂ → Al–H + H–O", "site": "one of the stack's own Al–O bonds", "place": "0.4 Å into the amorphous Al₂O₃ from interface 1, SnO(001) under amorphous Al₂O₃", "stack": "amorphous Al₂O₃ on SnO(001)", "series": ["the reactions of one bond (at Al124–O217, one of the stack's own Al–O bonds) in a stack of amorphous Al₂O₃ on SnO(001), by the reagent", "the step X–Y + H₂ → X–H + H–Y (X and Y are the bond's own atoms), at the bonds of one interface in a stack of amorphous Al₂O₃ on SnO(001), at interface 1, SnO(001) under amorphous Al₂O₃"], "model": "The clean cell has 221 atoms and is 10.7 × 10.7 Å in the plane. It repeats 15 Å of SnO and 13 Å of amorphous Al₂O₃, with no vacuum. The periodic stack has 15 Å of SnO(001), at its own lattice, and 13 Å of amorphous Al₂O₃, with two abrupt interfaces and no hydrogen. The glass was melted and quenched between the crystal's faces, with springs to keep the crystal whole, on the learned potential NEP89, and then annealed on the learned potential PET-MAD, while a restraint kept the layers from polarising along the normal. This one was chosen from 8 that r²SCAN+rVV10 relaxed, by their energies, gaps, built-in fields and odd coordinations. r²SCAN+rVV10 aged it by keeping whichever of 350 local disturbances lowered it, and relaxed its atoms and its period. Every Sn keeps its four O neighbours, and the outer ones' lone pairs face the glass. Three of those bond to Al, at 2.65 to 2.96 Å, and no other bond crosses. The disorder of so small a cell leaves a built-in field of about 0.2 V/nm in the SnO, in r²SCAN+rVV10. It is one model of many possible local structures.", "method": "Plane-wave PAW DFT in our DFT code, with waves that fade out about a cutoff of 510 eV and end at 561, the one k-point (¼, ¼, ¼) and 0.01 eV of Gaussian smearing. A model of springs sketched routes for this step, with its possible partners and the sides from which they meet. PET-MAD and another learned potential followed those, and proposed 2 routes. The meta-GGA r²SCAN took a single point at each one's top, and relaxed the ends of each, with all atoms free in a fixed lattice. It ran a climbing-image nudged elastic band of five inner images on 1 of them. The screened hybrid HSE06 then relaxed that route's ends and band again. The values in the double range-separated hybrid HISS are single points on HSE06's structures. The values in the GGA RPBE are single points on r²SCAN's structures. In this stack r²SCAN has rVV10 and HSE06 has D3(BJ), and the others have no dispersion. The periodic images of each stage's fitted dipole are removed by this study's own model of layered dielectrics. Every functional's start, top and end were solved with a search for lower electronic states. This is one step at one site of one model, and another mechanism can be lower. The energies have no vibrations, tunnelling or temperature.", "known_errors": "Against 10 measured activation energies of H₂'s reaction with dangling bonds and of the H's loss, with zero-point terms, HSE06 was 0.35 eV off on average (16% of their size). That missed our marks, but beat predicting no change between like cases. The others' mean misses were: HISS 0.36 eV (17%), r²SCAN 0.39 eV (18%). At the Si and Ge of a channel, its barriers counted from H₂ in the gas were on average 0.33 eV too low (21%), and its energies to free an H atom 0.48 eV too high (18%). Some of the measured barriers count from H₂ dissolved in the oxide, which could move that first error by 0.1 eV (6%) either way. Those are all in Si, SiGe, SiC or SiO₂, and no other material's, passivant's or step's energy was checked. In 162 cases drawn at random, a wider search from another seed found a top over 0.1 eV lower in r²SCAN for 11, by up to 1.05 eV (65% of its barrier). In 124 cases, VASP's r²SCAN barrier on the same structures differed by 0.01 eV on average (0.9%).", "notes": ["In HSE06 and r²SCAN the program warned that an end may lie above its minimum, which would make the barrier from it too low.", "In HSE06 and r²SCAN an atom over 5 Å away moves by over 0.4 Å between the ends, so the energies may include a change in the stack itself.", "In r²SCAN another route's end, with the products placed otherwise, lies 0.09 eV under this one's, so the barrier from there is that much higher.", "In RPBE the top's final energy lies 0.01 eV under an end's, which stands for it."], "conventions": "The reaction energy is the end's less the start's. Each is this route's own local minimum, with the reactants or the products side by side, and their lowest form can lie well under it. Atoms keep their numbers in the clean stack, but for added ones and the site's own H, which follow those, and z runs across the layers. Each near atom is given in one periodic image, so a bond may cross the cell's edge. An IAO charge is an atom's charge in our DFT code's intrinsic atomic orbitals.", "bonds_in_HSE06": {"broken": ["Al124–O217", "H222–H223"], "formed": ["Al124–H222", "O217–H223"]}, "barrier_eV": {"HSE06": 0.35, "HISS": 0.38, "r²SCAN": 0.31, "RPBE": 0.16}, "reverse_barrier_eV": {"HSE06": 0.39, "HISS": 0.37, "r²SCAN": 0.29, "RPBE": 0.0}, "reaction_energy_eV": {"HSE06": -0.03, "HISS": 0.01, "r²SCAN": 0.02, "RPBE": 0.16}, "eV over the neutral site alone and H₂ in the gas": {"start": {"HSE06": 0.8, "HISS": 1.01, "r²SCAN": 0.9, "RPBE": 1.66}, "top": {"HSE06": 1.15, "HISS": 1.4, "r²SCAN": 1.21, "RPBE": 1.82}, "end": {"HSE06": 0.76, "HISS": 1.02, "r²SCAN": 0.92, "RPBE": 1.82}}, "agreement_of_the_functionals": {"spread_of_the_barrier": "0.22 eV, or 63% of HSE06's barrier", "all_give_the_reaction_energy_one_sign": false}, "paths": {"HSE06": {"distance_along_it_angstrom": [0.0, 1.4, 2.85, 4.31, 5.67, 7.13, 7.91], "uncorrected_energy_eV": [0.0, 0.02, 0.18, 0.35, -0.02, -0.05, -0.03], "lengths_angstrom": {"Al124–O217": [1.97, 1.98, 2.33, 2.97, 2.91, 2.86, 2.9], "Al124–H222": [3.3, 3.2, 2.99, 2.12, 1.67, 1.62, 1.66], "O217–H223": [1.72, 1.73, 1.68, 1.48, 0.99, 0.96, 0.98], "H222–H223": [0.75, 0.75, 0.76, 0.82, 1.41, 2.03, 1.46]}}, "r²SCAN": {"distance_along_it_angstrom": [0.0, 1.33, 2.73, 4.07, 5.53, 6.92, 7.93], "uncorrected_energy_eV": [0.0, 0.02, 0.21, 0.31, 0.02, 0.04, 0.02], "lengths_angstrom": {"Al124–O217": [1.97, 1.99, 2.59, 2.99, 2.91, 2.88, 2.91], "Al124–H222": [3.3, 3.21, 3.02, 2.17, 1.68, 1.63, 1.68], "O217–H223": [1.71, 1.71, 1.67, 1.5, 1.0, 0.97, 1.0], "H222–H223": [0.75, 0.75, 0.76, 0.82, 1.35, 2.04, 1.38]}}}, "hydrogen's_vibrations_in_r²SCAN": {"moving_atoms_with_all_others_held": ["H222", "H223"], "harmonic_modes_per_cm": {"start": [508, 548, 640, 686, 824, 4176], "top": [33, 443, 790, 1026, 1150, 3172], "end": [695, 811, 1060, 1214, 1433, 2926], "H₂ in the gas": [4437]}, "note": "The top's unstable mode needs atoms that are held here, so it isn't among these, and the top's zero-point term keeps a mode too many.", "zero_point_energy_to_add_eV": {"barrier": {"H": -0.048, "D": -0.034}, "top_over_H₂_in_the_gas": {"H": 0.13, "D": 0.1}, "reverse_barrier": {"H": -0.095, "D": -0.067}, "reaction_energy": {"H": 0.047, "D": 0.033}}}, "rates": {"about": "Estimates as (kT/h) exp(−barrier/kT), with any zero-point term above, and with no entropy or tunnelling. They are for atoms that already lie as at that end, so the supply of a reactant isn't in them. A barrier under 0.15 eV has none, nor has a path with no top between its ends, or an end that is held or that lies over a dip. The isotope ratio is from the harmonic partition functions of the modes above. An error of 0.1 eV is a factor of 18 at 125 °C, and of 6 at 400 °C.", "forward at 125 °C": {"log10_per_second": {"HSE06": 9.1, "HISS": 8.7, "r²SCAN": 9.6}, "spread_in_decades": 0.9, "rate_over_that_with_D_for_every_moving_H": 1.4}, "forward at 400 °C": {"log10_per_second": {"HSE06": 10.9, "HISS": 10.7, "r²SCAN": 11.2}, "spread_in_decades": 0.5, "rate_over_that_with_D_for_every_moving_H": 1.2}, "reverse at 125 °C": {"log10_per_second": {"HSE06": 9.2, "HISS": 9.4, "r²SCAN": 10.5}, "spread_in_decades": 1.3, "rate_over_that_with_D_for_every_moving_H": 1.5}, "reverse at 400 °C": {"log10_per_second": {"HSE06": 10.9, "HISS": 11.1, "r²SCAN": 11.7}, "spread_in_decades": 0.8, "rate_over_that_with_D_for_every_moving_H": 1.2}}, "electrons_in_HSE06": {"gap of SnO, eV": 0.24, "start": {"iao_charges": {"H222": -0.08, "H223": 0.09, "Al124": 1.06, "O217": -0.94}}, "top": {"iao_charges": {"H222": -0.13, "H223": 0.15, "Al124": 1.04, "O217": -0.95}}, "end": {"iao_charges": {"H222": -0.27, "H223": 0.36, "Al124": 0.97, "O217": -0.8}}}, "ends_in_HSE06": {"start": [{"atom": "H222", "bonds_angstrom": {"H223": 0.751}}, {"atom": "H223", "bonds_angstrom": {"H222": 0.751}}, {"atom": "Al124", "bonds_angstrom": {"O166": 1.854, "O199": 1.869, "O215": 1.898, "O217": 1.971, "Sn42": 2.756}}, {"atom": "O217", "bonds_angstrom": {"Al143": 1.757, "Al134": 1.812, "Al124": 1.971}, "bond_angles_degrees": [90.1, 91.1, 94.7]}], "end": [{"atom": "H222", "bonds_angstrom": {"Al124": 1.659}}, {"atom": "H223", "bonds_angstrom": {"O217": 0.983}}, {"atom": "Al124", "bonds_angstrom": {"H222": 1.659, "O215": 1.839, "O166": 1.852, "O199": 1.865}, "bond_angles_degrees": [83.6, 94.4, 97.2, 103.4, 111.3, 160.6]}, {"atom": "O217", "bonds_angstrom": {"H223": 0.983, "Al143": 1.8, "Al134": 1.833}, "bond_angles_degrees": [91.6, 110.2, 113.2]}]}, "near_atoms_in_HSE06_angstrom": {"start": {"H223": [-0.32, -0.39, -0.49], "H222": [-0.64, -0.35, -1.17], "O217": [0.49, -0.14, 1.02], "Al124": [0.37, 1.82, 1.11], "Al143": [-0.47, -0.27, 2.48], "O166": [-1.07, 1.38, 2.19], "O199": [2.21, 1.57, 1.3], "Al134": [2.08, -0.12, 1.88], "Sn47": [2.4, -0.33, -1.46], "O70": [0.95, -1.65, -2.56], "Sn41": [-0.44, -2.95, -1.4], "O81": [1.07, 1.06, -2.57], "Sn42": [-0.28, 2.36, -1.52], "Sn43": [-3.09, -0.26, -1.38], "O94": [-1.61, 1.13, -2.55], "O96": [-1.77, -1.6, -2.62], "O219": [1.02, 0.04, 3.4], "Sn33": [-0.36, -0.3, -3.72], "O206": [-1.38, -1.69, 2.89], "O215": [0.78, 3.51, 1.87], "O174": [3.31, -1.19, 2.29], "Al136": [2.56, 3.05, 2.18], "Al138": [-1.67, 2.19, 3.63], "O196": [1.26, -3.03, 2.57], "Al114": [-0.16, 4.61, 2.86]}, "top, those over 0.1 Å from the start": {"H223": [0.0, 0.0, 0.0], "H222": [-0.3, 0.6, -0.48], "O217": [0.48, -0.95, 1.02], "Al124": [0.2, 2.01, 1.02], "Al143": [-0.51, -0.52, 2.38], "O166": [-1.04, 1.19, 2.06], "O199": [1.89, 1.37, 1.29], "Al134": [1.95, -0.39, 1.84], "Sn47": [2.53, -0.04, -1.41], "O70": [1.05, -1.31, -2.43], "Sn41": [-0.38, -2.65, -1.3], "O81": [1.19, 1.42, -2.46], "Sn42": [-0.22, 2.77, -1.54], "Sn43": [-2.94, 0.04, -1.32], "O94": [-1.49, 1.45, -2.51], "O96": [-1.65, -1.26, -2.55], "O219": [0.93, -0.17, 3.37], "Sn33": [-0.24, 0.02, -3.63], "O206": [-1.46, -1.87, 2.92], "O174": [3.22, -1.4, 2.29], "Al136": [2.48, 2.82, 2.17], "Al138": [-1.69, 2.0, 3.54], "O196": [1.22, -3.42, 2.66]}, "end, those over 0.1 Å from the start": {"H223": [0.3, -0.53, 0.36], "H222": [-0.09, 0.76, -0.22], "O217": [0.54, -1.05, 1.15], "Al124": [0.22, 1.83, 1.01], "Al143": [-0.5, -0.58, 2.54], "O166": [-1.01, 1.08, 2.17], "O199": [1.95, 1.25, 1.4], "Al134": [2.04, -0.43, 2.01], "Sn47": [2.47, 0.12, -1.52], "O70": [1.01, -1.13, -2.61], "Sn41": [-0.45, -2.49, -1.52], "O81": [1.16, 1.6, -2.54], "Sn42": [-0.25, 2.97, -1.56], "Sn43": [-2.93, 0.18, -1.42], "O94": [-1.52, 1.62, -2.56], "O96": [-1.69, -1.08, -2.72], "O219": [0.96, -0.27, 3.47], "Sn33": [-0.26, 0.23, -3.74], "O206": [-1.43, -1.97, 2.98], "O215": [0.76, 3.35, 1.89], "O174": [3.28, -1.48, 2.4], "Al136": [2.47, 2.74, 2.22], "Al138": [-1.68, 1.91, 3.62], "O196": [1.23, -3.41, 2.71], "Al114": [-0.2, 4.4, 2.92]}}, "run_times": ["r²SCAN relaxation in our DFT code (221 atoms): 80 s on 16 vCPUs (AMD EPYC).", "r²SCAN single point with a search for lower states in our DFT code, 4 runs (221 to 223 atoms): 106 to 269 s each on 16 vCPUs (AMD EPYC, Intel Xeon).", "sketches of the reaction's routes from a model of springs: 4 s on 2 vCPUs (AMD EPYC).", "searches for saddles and their ends with a learned potential, and not DFT (223 atoms): 19 s on one shared H100.", "r²SCAN single point in our DFT code, 2 runs (223 atoms): 71 to 72 s each on 16 vCPUs (AMD EPYC, Intel Xeon).", "r²SCAN relaxation of a reaction's end in our DFT code, 4 runs (223 atoms): 157 to 470 s each on 16 vCPUs (AMD EPYC, Intel Xeon).", "search of the reaction's routes with the learned potential PET-MAD (223 atoms): 865 s on 16 vCPUs (AMD EPYC).", "r²SCAN elastic band in our DFT code (223 atoms): 1,348 s on 16 vCPUs (AMD EPYC).", "HSE06 relaxation in our DFT code (221 atoms): 338 s on 16 vCPUs (AMD EPYC).", "HSE06 single point with a search for lower states in our DFT code (221 atoms): 36 s on one H200.", "HSE06 relaxation of a reaction's end in our DFT code, 2 runs (223 atoms): 680 to 1,021 s each on 16 vCPUs (Intel Xeon, Intel Xeon Platinum 8488C).", "HSE06 elastic band in our DFT code (223 atoms): 2,744 s on 32 vCPUs (AMD EPYC).", "HSE06 single point with a search for lower states in our DFT code, 3 runs (223 atoms): 682 to 1,163 s each on 32 vCPUs (AMD EPYC, Intel Xeon).", "HISS single point with a search for lower states in our DFT code, 3 runs (223 atoms): 650 to 797 s each on 32 vCPUs (AMD EPYC, Intel Xeon).", "HISS single point with a search for lower states in our DFT code (221 atoms): 60 s on one H200.", "RPBE single point with a search for lower states in our DFT code, 4 runs (221 to 223 atoms): 91 to 166 s each on 16 vCPUs (AMD EPYC, Intel Xeon, Intel Xeon Platinum 8488C).", "r²SCAN displacements of hydrogen in our DFT code, 3 runs (223 atoms): 260 to 1,174 s each on 16 vCPUs (AMD EPYC, Intel Xeon, Intel Xeon 6975P-C)."]}